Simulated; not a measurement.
{"formula": "BaAg2TeSe4", "space_group": "I222", "property": "lattice thermal conductivity", "of": {"temperature_K": 300}, "method": {"name": "harmonic phonons by finite displacements in r²SCAN+rVV10", "program": "Our DFT code for the forces and phonopy 4.13 for the interpolation, with our own scripts for the force constants and sums", "known_error": "In our tests of r²SCAN, 11 of 136 crystals with a measured structure had an imaginary mode, and in 7 crystals whose lowest mode was at 20i to 73i cm⁻¹, VASP's lay within 9 cm⁻¹ of it."}, "notes": ["The electrons are smeared by 0.15 eV, which weakens any anomaly that comes from the Fermi surface.", "In a metal an imaginary mode can depend on the functional: in our test on a compound without moments, one of about 70i cm⁻¹ in r²SCAN was a real 75 in PBEsol.", "The k-points can move a metal's low modes far: in our tests a denser mesh raised one by half in one metal, and made a large imaginary one real in another.", "Wavevectors q are in the reciprocal axes of the conventional cell.", "The values leave out spin–orbit coupling.", "The remaining notes are on the crystal's structure and ground state.", "r²SCAN+rVV10 puts Cu's and Ag's filled d levels too high, so such a compound's gap is typically 0.6 to 1.1 eV too narrow, and can close."], "caution": "Some of these results are doubtful; see the notes after them.", "values": {"conductivity_W_per_m_K": null}, "structure": {"cell": {"a": 7.12, "b": 7.593, "c": 8.395}, "sites": [["Ag", "4i", 0, 0, 0.321], ["Ba", "2b", 0.5, 0, 0], ["Te", "2d", 0, 0.5, 0], ["Se", "8k", 0.2152, 0.293, 0.1879]], "relaxed_in": "r²SCAN+rVV10", "starting_structure": "a calculated one from the Alexandria database"}, "ground_state": {"method": "r²SCAN+rVV10", "program": "our DFT code", "energy_above_hull_meV_per_atom": 126, "magnetic_order": "none"}, "notes_on_the_results": {"notes": ["No conductivity was calculated, since the Boltzmann equation needs every phonon to be real.", "The imaginary modes weren't calculated again with more k-points, although too few can make one where the bands are steep.", "There are imaginary modes at 4 of the 5 wavevectors that were calculated. The lowest calculated mode is 63i cm⁻¹ at the zone-boundary point q = (0, 0, 1). It has 72% of its kinetic energy on Se, 15% on Te and 11% on Ag. Se moves furthest. So the crystal, as calculated, would distort at 0 K, unless zero-point motion prevents it. Heat can make such a structure stable, which harmonic phonons can't show."]}, "run_times": {"this_property": ["Our DFT code, r²SCAN+rVV10 single point, 58 runs: from 10 s (8 atoms, 8×8×8 k-mesh) to 2.0 min (16 atoms, 256 k-points) on 16 vCPUs, summing to 66 min.", "phonopy, phonon spectrum and thermal properties from given force constants (8 atoms): 1 s on 4 vCPUs (AMD EPYC).", "phonopy, phonon density of states from given force constants (8 atoms): 1 s on 4 vCPUs (AMD EPYC).", "Together these used 18 vCPU-hours."]}}